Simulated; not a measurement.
{"formula": "Ag5Cl7", "space_group": "P-1", "property": "orbital make-up of the electronic states", "method": {"name": "r²SCAN+rVV10, with Löwdin's projections of the states", "program": "our DFT code", "known_error": "In our tests on 61 crystals, our DFT code and VASP agreed within 0.05 eV on a centre and 1 point on a share nine times in ten, but another choice of orbitals often changes a share by 10 to 60% of itself, and typically moves a centre by 0.1 eV, or by 0.3 for an early metal's d and 0.7 for a metal's p."}, "notes": ["Our DFT code projects the states on free atoms' orbitals, made orthogonal by Löwdin's method, and our own script averages over energy, so counts and shares are approximate.", "A shell's centre is the mean energy of the middle 80% of its filled states, over all its element's atoms, and its marks are the means around their 10% and 90% points. Its count includes its share of the bonds, so a formally empty shell has one too.", "Energies are from the Fermi level, and states are counted down to −12 eV, or −17 for Cl 3p. A shell may have gaps between its marks, so its centre is a mean and needn't be a level. Weight in a distant band can pull a mark far out, and the centre too.", "Densities of states are of both spins, and are converged to about 5%, except beside narrow peaks and in dips. Those at the Fermi level are averaged over about 0.1 eV, so beside a steep edge they take in its tail.", "The rest of the states lies in shells that aren't named, such as most elements' outer s, or in no orbital, as between the atoms. Most metals' empty p shells aren't projected on, so their neighbours' counts and shares take in part of that weight."], "caution": "The crystal's structure or ground state is in some doubt; see the notes after the results.", "structure": {"cell": {"a": 3.824, "b": 6.376, "c": 11.447, "alpha": 71.94, "beta": 79.01, "gamma": 80.02}, "sites": [["Ag", "1a", 0, 0, 0], ["Ag", "2i", 0.2095, 0.3782, 0.1785], ["Ag", "2i", 0.3142, 0.231, 0.5764], ["Cl", "1b", 0, 0, 0.5], ["Cl", "2i", 0.1833, 0.9543, 0.7857], ["Cl", "2i", 0.3644, 0.5054, 0.3602], ["Cl", "2i", 0.3474, 0.3205, 0.9431]], "relaxed_in": "r²SCAN+rVV10", "starting_structure": "a calculated one from the Alexandria database"}, "values": {"filled_shells": {"Ag 4d": {"electrons_per_atom": 9.7, "centre_eV": -2.7, "lower_mark_eV": -4.5, "upper_mark_eV": -1.1}, "Cl 3p": {"electrons_per_atom": 5.5, "centre_eV": -3.06, "lower_mark_eV": -5.0, "upper_mark_eV": -0.8}}, "states_at_the_fermi_level_per_eV_per_atom": 0.31, "mean_states_per_eV_per_atom_in_ranges_from_the_fermi_level": {"−1.5 to 0 eV": 0.87, "−0.3 to 0 eV": 0.38, "0 to 0.3 eV": 0.33, "0 to 1.5 eV": 0.11}, "shares_at_the_fermi_level_percent": {"Cl 3p": 56, "Ag 4d": 41, "the rest": 3}, "states_at_the_fermi_level_per_eV_per_atom_of_its_element": {"Ag 4d": 0.31, "Cl 3p": 0.3}}, "ground_state": {"method": "r²SCAN+rVV10", "program": "our DFT code", "energy_above_hull_meV_per_atom": 5, "magnetic_order": "none"}, "notes_on_the_results": {"notes": ["Within 1.5 eV of the Fermi level the density of states, per eV and atom and averaged over about 0.1 eV, is highest (1.30) at the lower end of that range. Within 1.5 eV of the Fermi level it is lowest (0.000) at the upper end of that range.", "The remaining notes are on the crystal's structure and ground state.", "The crystal's relaxation moved far from the starting structure.", "By the formula's charges, there are holes on its Ag or its anions, which r²SCAN+rVV10 may spread too far. So the real crystal may have moments or a gap, as most other salts with such holes do in our calculations."]}, "run_times": {"this_property": ["Our DFT code, r²SCAN+rVV10 single point with density of states (12 atoms, 240 k-points, 1,188-point k-mesh for the density of states): 59 s on 16 vCPUs (AMD EPYC)."]}}